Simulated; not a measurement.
{"formula": "LaYCu2O2Te2", "space_group": "P4mm", "property": "effective masses", "method": {"name": "r²SCAN without spin–orbit coupling or phonons, as the bare bands' conductivity masses, averaged over each edge's carriers at 300 K", "program": "The DFT code and BoltzTraP2 26.3.1", "known_error": "In our tests against HSE06 with spin–orbit coupling, r²SCAN's mean masses were 8% off for the electrons of 12 semiconductors and 13% off for the holes of nine, which were mostly too light."}, "notes": ["A carrier's mass is the harmonic mean over directions.", "The distance to the next band is the least at one k-point, among the states within 0.1 eV of the edge.", "Spin–orbit coupling on its heavy atoms can change the masses markedly.", "The remaining notes are on the crystal's structure and ground state.", "r²SCAN puts Cu's and Ag's filled d levels too high, so such a compound's gap is typically 0.6 to 1.1 eV too narrow, and can close.", "With spin–orbit coupling a gap in r²SCAN is usually too narrow, so it needn't be nearer the real one than the gap without."], "values": {"electron_mass_mₑ": 1.1, "electron_masses_by_direction_mₑ": {"in the ab plane": 2.3, "along c": 0.56}, "electron_density_of_states_mass_mₑ": 2.2, "effective_density_of_conduction_states_at_300_K_per_cm3": 8.4e+19, "conduction_bottom_at": "M", "distance_to_the_next_conduction_band_eV": 0.35, "hole_mass_mₑ": 0.56, "hole_masses_by_direction_mₑ": {"in the ab plane": 0.41, "along c": 2.2}, "hole_density_of_states_mass_mₑ": 2.0, "effective_density_of_valence_states_at_300_K_per_cm3": 7.3e+19, "valence_top_at": "Γ", "distance_to_the_next_valence_band_eV": 0.0}, "structure": {"cell": {"a": 4.079, "c": 9.401}, "sites": [["La", "1a", 0, 0, 0], ["Y", "1b", 0.5, 0.5, 0.24], ["Cu", "2c", 0.5, 0, 0.6211], ["O", "2c", 0.5, 0, 0.1323], ["Te", "1a", 0, 0, 0.4416], ["Te", "1b", 0.5, 0.5, 0.7997]], "relaxed_in": "r²SCAN", "starting_structure": "a calculated one from the Open Quantum Materials Database"}, "ground_state": {"method": "r²SCAN", "program": "dft", "energy_above_hull_meV_per_atom": 38, "magnetic_order": "none"}, "notes_on_the_results": {"notes": ["Two bands meet at the valence top."]}, "run_times": {"this_property": ["r²SCAN single point with band energies, 2 runs (8 atoms, 64 k-points): 7 s (bands at 2 k-points) and 14 s (bands at 40 k-points) on 4 vCPUs (AMD EPYC).", "r²SCAN single point with band energies, 5 runs (8 atoms, 64 k-points): from 12 s (bands at 252 k-points) to 19 s (bands at 320 k-points) on 16 vCPUs (AMD EPYC), summing to 76 s.", "BoltzTraP2, band interpolation and Boltzmann transport (8 atoms, 5 bands, 700 irreducible k-points): 21 s on 4 vCPUs (AMD EPYC).", "Together these used 23 vCPU-minutes."]}}